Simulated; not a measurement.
{"formula": "Sr5Al2Sb6", "space_group": "Pnma", "property": "point defect", "of": {"defect": "Sb vacancy", "site": ["Sb", "4c", 0.5018, 0.25, 0.9095]}, "method": {"name": "DD-RSH-CAM supercell at one k-point, with the atoms held where r²SCAN+rVV10 left them after a search in PBEsol, and corrected for its size", "program": "VASP 6.6.1, with our DFT code for the band gap and the permittivities, and pydefect 0.10.1 for the correction"}, "notes": ["VASP then ran DD-RSH-CAM on four of the defect's structures and on the perfect cell, with the atoms held. Those are the states that were stable in r²SCAN or might become so, and the hybrid hasn't tested any other charge. The valence-band top is the perfect cell's highest level, moved by r²SCAN's step from its k-point to the true top, and the gap of 1.3 eV is DD-RSH-CAM's by our DFT code. These values leave out spin–orbit coupling, which narrows the ground state's gap by 0.07 eV. DD-RSH-CAM's share of exact exchange falls from 100% at short range to 9% at long range, which is the inverse of the crystal's electronic permittivity, and is half way between at 0.4 Å.", "The remaining notes are on the crystal's structure and ground state.", "Without spin–orbit coupling, a narrow gap in r²SCAN+rVV10 of a compound of Sb, Te, Hg or Tl can be too wide as well as too narrow."], "caution": "Some of these results are doubtful; see the notes after them.", "values": {"host_band_gap_eV": 1.29, "stable_charges": [1, 0], "further_charges_may_be_stable": true, "transition_levels": [{"charges": "+1/0", "above_valence_band_eV": null, "below_conduction_band_eV": null}]}, "structure": {"cell": {"a": 12.142, "b": 10.366, "c": 13.404}, "sites": [["Sr", "4c", 0.1618, 0.25, 0.1862], ["Sr", "8d", 0.0804, 0.0257, 0.763], ["Sr", "8d", 0.1688, 0.0212, 0.4648], ["Al", "4c", 0.3114, 0.25, 0.799], ["Al", "4c", 0.4216, 0.25, 0.5665], ["Sb", "4c", 0.1491, 0.25, 0.9359], ["Sb", "4c", 0.3549, 0.25, 0.3779], ["Sb", "4c", 0.4542, 0.25, 0.1213], ["Sb", "4c", 0.5018, 0.25, 0.9095], ["Sb", "8d", 0.1731, 0.5557, 0.1703]], "relaxed_in": "r²SCAN+rVV10", "starting_structure": "a calculated one from the Materials Project"}, "ground_state": {"method": "r²SCAN+rVV10", "program": "our DFT code", "energy_above_hull_meV_per_atom": 0, "magnetic_order": "none"}, "notes_on_the_results": {"notes": ["Charges from +3 to −1 were calculated, in a supercell of 52 atoms whose images lie 10.4 Å apart. There, at one mean-value k-point, away from Γ, VASP relaxed 19 defect structures with PBEsol, and then, with r²SCAN+rVV10, the best at each charge that the defect held. A relaxation stops, often at its first step in the second functional, once it is predicted to gain under 4 meV more in the first or 8 meV in the second, and that gain is counted. One that runs out of steps may have up to 50 meV left. The size correction (after Kumagai and Oba) uses a static permittivity of 16 to 21 by axis. Of three sites it is on the one that is lowest at a charge of +1, by 0.04 and 0.93 eV in PBEsol. Its other charges were started only there, and on another site its levels may differ. Of the five sites that Sb has, only three were calculated.", "As the Fermi level rises through the gap, the defect's charge goes from +1 to 0. (+1/0) isn't settled: at a charge of 0, no state was found that holds its electron, but with a calculated band mass of 3.5 free-electron masses that would be bound too tightly for a hydrogen-like model. It isn't known whether the defect can turn negative.", "Counting from the valence-band top, the study from r²SCAN+rVV10's energies, in HSE06's gap of 1.3 eV, has (+1/0) at 1.11 eV; (0/−1) at 1.18 eV. That puts (+1/0) 0.18 eV and (0/−1) 0.11 eV below HSE06's conduction-band bottom. That study's energy at a charge of 0 isn't plain r²SCAN's, whose self-interaction tends to spread a carrier. The trapped electron's energy is taken from its orbital, as calculated in the same structure without that carrier. Not all of that study's levels are settled.", "At a charge of +1, one Sb atom nearby moves 2.5 Å, into the empty site (so that the vacancy is then on that atom's site), and then has 1 Al at 2.74 Å.", "These further numbers aren't settled. By DD-RSH-CAM's own states, at +1, 0 and −1, (+1/0) lies 0.02 eV inside the conduction band. The energy of so spread an electron depends on the cell. At its one k-point, the perfect crystal's lowest empty level lies 0.28 eV above the conduction-band bottom, and the electron gains up to 0.15 eV by exchange with itself.", "At a charge of +1 the vacancy has moved from the site that is named to a neighbouring one, which may be of another kind. Only the nearest neighbours are listed, so longer bonds may be left out.", "Another form of this crystal is 2 meV per atom lower, so this one may be unstable to a distortion that this supercell can't hold."], "on_the_method": {"known_error": "This sort of defect wasn't checked systematically, but donors' levels deeper than 0.1 eV were 0.4 eV from measured ones on average, and anion vacancies' 0.2 eV."}}, "run_times": {"this_property": ["Our DFT code, r²SCAN DFPT permittivity and Born charges with their ground state (52 atoms, 3×3×3 k-mesh, further k-points of its own for the field's response): 6.2 min on 16 vCPUs (AMD EPYC).", "Our DFT code, RPA@r²SCAN dielectric matrix at one q-point with its ground state (52 atoms, 1 k-point, 7,038 empty bands, 100 eV screening cutoff): 23 min on 16 vCPUs (AMD EPYC).", "Our DFT code, DD-RSH-CAM single point (52 atoms, 4 k-points): 10 min on 32 vCPUs (AMD EPYC).", "Our DFT code, DD-RSH-CAM's screened stand-in single point with band energies (52 atoms, 4 k-points, bands at 2 k-points): 58 min on 32 vCPUs (Intel Xeon).", "Our DFT code, r²SCAN single point, 2 runs (52 atoms): 15 s (8 k-points) and 30 s (24 k-points) on 16 vCPUs (AMD EPYC).", "Our DFT code, r²SCAN single point with band energies, 4 runs (52 atoms): from 29 s (3×3×3 k-mesh, bands at 4 k-points) to 73 s (8 k-points, bands at 43 k-points) on 16 vCPUs (AMD EPYC), summing to 3.2 min.", "Our DFT code, HSE06 single point with band energies (52 atoms, 4 k-points, bands at 2 k-points): 38 min on 32 vCPUs (AMD EPYC).", "Our DFT code, r²SCAN DFPT Γ-point phonons, permittivity and Born charges with their ground state (52 atoms, 3×3×3 k-mesh, further k-points of its own for the field's response): 17 min on 16 vCPUs (AMD EPYC).", "pydefect, finite-size charge corrections, 25 runs: 2 to 4 s each on 4 vCPUs (AMD EPYC), summing to 60 s.", "Its runs, timed or not, include those on the perfect crystal, and the semilocal search for the defect's structures."]}}